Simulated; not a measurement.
{"formula": "K5CuPoO2", "space_group": "P4/mmm", "property": "refractive index and optical absorption", "method": {"name": "r²SCAN with spin–orbit coupling, by independent particles, with the shift that would give HSE06's gap without the coupling, and without excitons, local fields or phonons", "program": "dft", "known_error": "In our tests it missed 15 measured gaps of compounds of Tl, Pb or Bi by 0.4 eV on average, mostly too low, and eight refractive indices were 4% too high."}, "notes": ["Each transition is smeared by 0.1 eV, which limits how well an onset is placed.", "The remaining notes are on the crystal's structure and ground state.", "Nearly all the compounds of Po from which the hull is built are copies of like elements' compounds, so a missing competing phase is likelier than usual.", "r²SCAN+rVV10 puts Cu's and Ag's filled d levels too high, so such a compound's gap is typically 0.6 to 1.1 eV too narrow, and can close."], "values": {"refractive_index_at_long_wavelengths": 1.85, "electronic_permittivity": 3.43, "refractive_index_at_589_nm": 1.96, "refractive_index_at_589_nm_by_polarisation": {"across c": 1.93, "along c": 2.02}, "birefringence_at_long_wavelengths": 0.06, "birefringence_at_589_nm": 0.092, "abbe_number": null, "onset_of_direct_absorption_at_1_per_μm_eV": 2.71, "onset_above_band_gap_eV": 0.45, "onset_of_direct_absorption_at_10_per_μm_eV": 3.44, "direct_absorption_at_589_nm_per_μm": 0, "efficiency_of_an_ideal_solar_cell_0.5_μm_thick_by_direct_absorption_percent": 8.3}, "structure": {"cell": {"a": 5.38, "c": 8.927}, "sites": [["K", "1a", 0, 0, 0], ["K", "4i", 0, 0.5, 0.2714], ["Cu", "1b", 0, 0, 0.5], ["Po", "1c", 0.5, 0.5, 0], ["O", "2g", 0, 0, 0.3004]], "relaxed_in": "r²SCAN+rVV10", "starting_structure": "a guess, made by putting other elements into another crystal's structure, with its cell estimated from like compounds, by learned potentials and a fit to DFT's volumes"}, "ground_state": {"method": "r²SCAN+rVV10", "program": "dft", "energy_above_hull_meV_per_atom": 0, "magnetic_order": "none"}, "notes_on_the_results": {"notes": ["Every transition is moved up by 1.06 eV, which without the coupling would make the least direct gap 2.42 eV, as in HSE06. The coupling narrows r²SCAN's least direct gap by 0.04 eV, to 1.32 eV, which the shift makes 2.38 eV. It narrows r²SCAN's band gap by 0.07 eV, and the same change turns the 2.32 eV in HSE06 into 2.26 eV.", "Direct absorption that is under 1 per μm, but can still matter in a thick piece, begins at the least direct gap of 2.38 eV.", "The polarisations' onsets lie close together: their spread, from where one reaches 1 per μm to where all do, is 0.07 eV.", "Up to 9 eV, the mean ε₂, smoothed by 0.1 eV, has peaks of 1.6 at 3.7 eV, 2.7 at 4.3 eV and 3.9 at 5.5 eV.", "The mean index rises by 0.1204 from 656 to 486 nm, for an Abbe number of 8.0, which doesn't count, since the crystal absorbs at or near those wavelengths.", "Sunlight (AM1.5G) offers 9.6 mA/cm² above the band gap of 2.26 eV, of which a film 500 nm thick on a mirror, with no reflection at its front, absorbs 4.6 by direct transitions. With only the radiative loss of a perfect absorber with that gap, a film's efficiency would be 8.3%.", "Without the coupling, by the same functional and shift, absorption would reach 1 per μm at 2.86 eV, which is 0.54 eV above its band gap of 2.32 eV; the index at 589 nm would be 1.92; a film's efficiency would be 5.9%.", "HSE06's own gap with the coupling is 1.94 eV, where this spectrum takes 2.26."]}, "run_times": {"this_property": ["r²SCAN single point, 2 runs (9 atoms): 14 s (36 k-points) and 21 s (150 k-points) on 4 vCPUs (Intel Xeon).", "r²SCAN single point with band energies, 2 runs (9 atoms, 36 k-points): 19 s (bands at 20 k-points) and 25 s (bands at 44 k-points) on 4 vCPUs (Intel Xeon).", "HSE06 single point with band energies (9 atoms, 75 k-points, bands at 7 k-points): 22 s on 16 vCPUs (AMD EPYC).", "r²SCAN+SOC single point with band energies (9 atoms, 36 k-points, with a search for the band edges over many further k-points): 50 s on 16 vCPUs (AMD EPYC).", "r²SCAN+SOC single point with independent-particle optics (9 atoms, 108 k-points, 6,912-point k-mesh for the optics, 94 empty bands): 28 min on 32 vCPUs (Intel Xeon).", "r²SCAN single point with independent-particle optics (9 atoms, 108 k-points, 6,912-point k-mesh for the optics, 47 empty bands): 3.8 min on 16 vCPUs (Intel Xeon).", "r²SCAN single point with independent-particle optics (9 atoms, 64 k-points, 47 empty bands, k·p interpolation between the k-points): 2.7 min on 4 vCPUs (Intel Xeon).", "Together these used 16 vCPU-hours."]}}